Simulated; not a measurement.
{"formula": "Lu(SeO3)Cl", "space_group": "Pnma", "property": "lattice thermal conductivity", "of": {"temperature_K": 300}, "method": {"name": "the phonons' Boltzmann equation with three-phonon, four-phonon and isotope scattering, and wave-like tunnelling between branches, on forces from r²SCAN", "program": "The DFT code, phono3py 4.13 and FourPhonon 1.3, with our own scripts for the force constants", "known_error": "In our test of r²SCAN near 300 K on 44 crystals that are bonded in three dimensions, it lay typically 13% above single crystals' measured values and 50% above polycrystals', and one in ten was off by a factor of 2."}, "notes": ["The crystal is taken as perfectly ordered, and any mixing of its elements on one kind of site, as in a solid solution, would usually lower the conductivity, and greatly if their masses differ widely.", "The conductivity is a mean over directions, for the perfect lattice as it is at 0 K, whether or not that survives to this temperature.", "The force constants were fitted to the forces in 58 randomly displaced supercells, with Born charges found by perturbation theory with r²SCAN.", "The strongest bonds set the cubic forces' share, which says little of a loosely held atom.", "The carriers' medians are weighted by the heat that each mode carries, and that of the free path needn't be the product of the other two. These medians follow whichever modes still carry the heat, so more scattering can raise them.", "The carriers' speed along a direction is only its part that way, and the figures that name no direction are of the mean.", "Branches are counted from the lowest at each wavevector.", "The phonons' mesh has 245 wavevectors, and a listed mode's share of the heat is that of all its equivalent wavevectors together. The modes nearest Γ also stand for the longer waves that the mesh misses, so their shares, and those of the lowest frequencies, depend on the mesh. The four-phonon rates are sampled at random, so the lifetime and share of a mode that is scattered mostly that way can be far off.", "Tunnelling between branches is in the conductivity, and is left out of the shares of the heat and of the medians.", "An element's sites are numbered in the order in which the structure lists them.", "Wavevectors q are in the reciprocal axes of the conventional cell.", "The remaining notes are on the crystal's structure and ground state.", "The gap in r²SCAN is typically 20 to 30% too narrow, by our tests."], "values": {"conductivity_W_per_m_K": 2.4, "conductivity_by_axis_W_per_m_K": {"a": 1.2, "b": 3.9, "c": 2.2}, "isotopically_pure_conductivity_W_per_m_K": 2.5, "conductivity_in_100_nm_grains_W_per_m_K": 1.9, "conductivity_by_axis_within_one_100_nm_grain_W_per_m_K": {"a": 0.98, "b": 3.1, "c": 1.7}, "frequency_below_which_heat_is_carried_in_100_nm_grains_cm-1": {"50%": 48, "90%": 162}, "percent_of_heat_by_the_lowest_three_branches_in_100_nm_grains": 56, "lattice_thermal_diffusivity_mm2_per_s": 1.3, "isochoric_heat_capacity_MJ_per_m3_K": 1.88, "heat_carriers": {"median_free_path_nm": 22, "median_speed_km_per_s": 2.1, "median_lifetime_ps": 7.5, "percent_of_heat_capacity_that_carries_half_the_heat": 1.2}, "heat_carriers_along_the_best_direction": {"median_speed_km_per_s": 2.1, "median_lifetime_ps": 7.1, "percent_of_heat_capacity_that_carries_half_the_heat": 0.79}, "heat_carriers_along_the_worst_direction": {"median_speed_km_per_s": 1.4, "median_lifetime_ps": 11, "percent_of_heat_capacity_that_carries_half_the_heat": 0.34}, "frequency_below_which_heat_is_carried_cm-1": {"50%": 45, "90%": 135}, "percent_of_heat_by_frequency_cm-1": {"0 to 25": 22, "25 to 50": 41, "50 to 75": 14, "75 to 100": 7, "100 to 125": 5, "125 to 150": 3, "150 to 175": 2, "175 to 200": 1, "200 to 225": 0, "225 to 250": 1, "over 250": 4}, "percent_of_heat_by_branch": {"1": 19, "2": 26, "3": 20, "4": 8, "5": 2, "6": 1, "7 to 72": 24}, "modes_that_carry_the_most_heat": [{"branch": 2, "at": "q = (0, 1/7, 0)", "equivalent_wavevectors": 2, "frequency_cm-1": 15, "speed_km_per_s": 2.1, "lifetime_ps": 120, "percent_of_heat": 3.6}, {"branch": 3, "at": "q = (1/7, 1/7, 0)", "equivalent_wavevectors": 4, "frequency_cm-1": 41, "speed_km_per_s": 5.3, "lifetime_ps": 9.8, "percent_of_heat": 3.0}, {"branch": 2, "at": "q = (1/7, 0, 1/5)", "equivalent_wavevectors": 4, "frequency_cm-1": 20, "speed_km_per_s": 2.3, "lifetime_ps": 42, "percent_of_heat": 2.5}, {"branch": 2, "at": "q = (2/7, 1/7, 1/5)", "equivalent_wavevectors": 8, "frequency_cm-1": 43, "speed_km_per_s": 4.0, "lifetime_ps": 8.3, "percent_of_heat": 2.2}, {"branch": 3, "at": "q = (0, 1/7, 0)", "equivalent_wavevectors": 2, "frequency_cm-1": 40, "speed_km_per_s": 5.5, "lifetime_ps": 12, "percent_of_heat": 2.2}, {"branch": 2, "at": "q = (1/7, 1/7, 1/5)", "equivalent_wavevectors": 8, "frequency_cm-1": 39, "speed_km_per_s": 3.2, "lifetime_ps": 9.5, "percent_of_heat": 2.0}, {"branch": 3, "at": "q = (2/7, 1/7, 2/5)", "equivalent_wavevectors": 8, "frequency_cm-1": 48, "speed_km_per_s": 3.9, "lifetime_ps": 7.5, "percent_of_heat": 1.8}, {"branch": 3, "at": "q = (0, 1/7, 1/5)", "equivalent_wavevectors": 4, "frequency_cm-1": 46, "speed_km_per_s": 4.2, "lifetime_ps": 8.8, "percent_of_heat": 1.8}], "heat_capacity_weighted_anharmonic_linewidth_percent_of_frequency": 2.5, "cubic_forces_at_classical_thermal_displacements_percent_of_harmonic": 16, "four_phonon_percent_of_heat_carrying_phonons_scattering": 19, "tunnelling_percent_of_conductivity": 9}, "structure": {"cell": {"a": 7.217, "b": 6.826, "c": 8.655}, "sites": [["Lu", "4c", 0.1006, 0.25, 0.0395], ["Se", "4c", 0.2103, 0.25, 0.6345], ["Cl", "4c", 0.4314, 0.25, 0.1863], ["O", "4c", 0.2514, 0.25, 0.8247], ["O", "8d", 0.139, 0.5716, 0.0696]], "relaxed_in": "r²SCAN", "starting_structure": "a calculated one from the Materials Project"}, "ground_state": {"method": "r²SCAN", "program": "dft", "energy_above_hull_meV_per_atom": 0, "magnetic_order": "none"}, "notes_on_the_results": {"notes": ["The conductivity would be 24% higher without four-phonon scattering, and unchanged in the relaxation-time approximation.", "Our own correction for the longest sound waves, which phono3py's mesh samples poorly, gives 12% of the conductivity.", "The grains' walls are taken to scatter every phonon. The conductivity in grains includes 0.23 W/(m K) of tunnelling, which was calculated again with the walls' scattering added to the modes' widths. The values by axis within one grain include tunnelling.", "Tunnelling isn't calculated again for the mean values without four-phonon scattering and with one isotope of each element, but is held at 0.23 W/(m K).", "By the fitted force constants, the lowest optical mode at Γ is 44 cm⁻¹, moving the atoms mostly along b, with 49% of its kinetic energy on Lu, 35% on Se and 13% on O (12% on O2); and the lowest mode of the waves that double the cell, at q = (1/2, 0, 0), is 29 cm⁻¹, moving the atoms mostly along b, with 52% of its kinetic energy on Lu, 24% on Se, 14% on O (11% on O2) and 10% on Cl. Under 40 cm⁻¹ the fit can be off by tens of cm⁻¹, and can hide a weak instability. A mode can be low because its atoms are heavy, so these shares needn't show which atom is held most loosely.", "A separate calculation of its harmonic spectrum, by frozen waves, found no imaginary mode at its own wavevectors."]}, "run_times": {"this_property": ["Drawing of randomly displaced supercells: 2 s on 4 vCPUs (Intel Xeon).", "r²SCAN single point, 62 runs: from 9 s (72 atoms, 4 k-points) to 43 s (120 atoms, 6 k-points) on 16 vCPUs (AMD EPYC), summing to 21 min.", "r²SCAN DFPT permittivity and Born charges with their ground state (24 atoms, 24 k-points, further k-points of its own for the field's response): 33 s on 16 vCPUs (AMD EPYC).", "phono3py and FourPhonon, phonon Boltzmann transport with three-phonon scattering and randomly sampled four-phonon processes, after a fit of force constants to given forces (24 atoms, 245 three-phonon q-points): 6.9 min on 16 vCPUs (AMD EPYC).", "Together these used 7.5 vCPU-hours."]}}